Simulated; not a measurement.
{"formula": "CsLiUF8", "space_group": "I-4", "property": "refractive index and optical absorption", "method": {"name": "r²SCAN by independent particles, moved to HSE06's gap, without excitons, local fields, phonons or spin–orbit coupling", "program": "dft", "known_error": "In our tests on 54 crystals with direct gaps over 1.2 eV, it missed the refractive index measured below the gap by 3% on average, while Abbe numbers were about a quarter too high, and absorption near the edge was often only half the measured."}, "notes": ["The onsets share the error of HSE06's gap. In our three tests on gaps that end in an empty f level, HSE06 without spin–orbit coupling lay 0 to 1.1 eV above the measured optical gap.", "Coordinates of k are in the reciprocal axes of the conventional cell.", "The remaining notes are on the crystal's structure and ground state.", "In our tests against measurement, r²SCAN bound uranium's fluorides and chlorides too strongly, by 0.06 to 0.24 eV per atom, and most at its highest valences.", "Where empty 5f levels set the gap, that in r²SCAN can be far narrower than a hybrid functional's, and we haven't tested it against measurement.", "With spin–orbit coupling a gap in r²SCAN is usually too narrow, so it needn't be nearer the real one than the gap without."], "caution": "Some of these results are doubtful; see the notes after them.", "values": {"refractive_index_at_long_wavelengths": 1.59, "electronic_permittivity": 2.53, "refractive_index_at_589_nm": 1.63, "refractive_index_at_589_nm_by_polarisation": {"across c": 1.61, "along c": 1.65}, "birefringence_at_long_wavelengths": 0.038, "birefringence_at_589_nm": 0.042, "abbe_number": 23, "onset_of_direct_absorption_at_1_per_μm_eV": 4.57, "onset_above_band_gap_eV": 0.06, "onset_of_direct_absorption_at_10_per_μm_eV": 4.76, "direct_absorption_at_589_nm_per_μm": 0, "efficiency_of_an_ideal_solar_cell_0.5_μm_thick_by_direct_absorption_percent": 0.0}, "structure": {"cell": {"a": 5.205, "c": 14.427}, "sites": [["Cs", "2a", 0, 0, 0], ["Li", "2c", 0, 0.5, 0.25], ["U", "2d", 0, 0.5, 0.75], ["F", "8g", 0.1515, 0.2834, 0.6398], ["F", "8g", 0.1898, 0.7753, 0.1941]], "relaxed_in": "r²SCAN", "starting_structure": "a calculated one, made by putting other elements into a structure from the Materials Project or the Crystallography Open Database and relaxing it with the learned potential PET-OMat"}, "ground_state": {"method": "r²SCAN", "program": "dft", "energy_above_hull_meV_per_atom": 42, "magnetic_order": "none"}, "notes_on_the_results": {"notes": ["Every transition is moved up by 1.37 eV, which makes the least direct gap 4.55 eV, as in HSE06. The band gap in HSE06 is 4.51 eV, and without phonons nothing is absorbed between the two.", "The transition across r²SCAN's least direct gap, at the zone-boundary point k = (0.5, 0.5, 0.5), is forbidden or nearly so: its Kane energy 2|p|²/m is under 0.01 eV. No transition at that point up to 3.0 eV higher has a mean Kane energy of 1 eV.", "Some polarisation reaches 1 per μm at 4.56 eV, and at 4.70 eV all of them do, a spread of 0.14 eV. By axis, it is first reached at 4.56 eV across c and 4.70 eV along c.", "Up to 12 eV, the mean ε₂, smoothed by 0.1 eV, has 6 peaks, of which the lowest in energy and the most prominent are 3.4 at 5.4 eV, 2.1 at 7.0 eV, 2.3 at 7.7 eV and 1.5 at 8.4 eV.", "With an empty 5f shell, the real absorption can begin far under HSE06's gap. UO₃'s begins about 1 eV under it (Wei et al., Chem. Sci. 16, 6744, 2025), and uranyl salts absorb from 2.5 eV (Skrodzki et al., Sci. Rep. 8, 11629, 2018), though our HSE06 gives UO₂F₂ a gap of 5.0 eV. If p, d or f levels of uranium form a band edge, spin–orbit coupling mixes them, which can brighten a weak or forbidden transition, though not one that parity forbids, and can shrink the spread between polarisations. r²SCAN misplaces the f levels of uranium, so the transitions from or to them are unreliable.", "Spin–orbit coupling, which is left out, narrows the least direct gap by 0.46 eV, and may move the onsets by as much."]}, "run_times": {"this_property": ["HSE06 single point with band energies (11 atoms, 32 k-points, bands at 2 k-points): 22 s on 16 vCPUs (AMD EPYC).", "r²SCAN single point with independent-particle optics (11 atoms, 100 k-points, 50-point k-mesh for the optics, 93 bands, k·p interpolation between the k-points): 62 s on 4 vCPUs (Intel Xeon).", "r²SCAN single point with independent-particle optics (11 atoms, 100 k-points, 1 k-point for the optics, 32 empty bands): 31 s on 4 vCPUs (Intel Xeon).", "Together these used 12 vCPU-minutes."]}}